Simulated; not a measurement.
{"property": "capture of carriers at a defect's level", "host": "bixbyite Sc₂O₃", "formula": "Sc2O3", "space_group": "Ia-3", "defect": "a vacancy of O", "symbol": "v_O", "level": "(+2/+1)", "series": ["Capture at the levels of v_O in bixbyite Sc₂O₃", "Capture at the (+2/+1) level of v_O in bixbyite Sc₂O₃, alone and with a neighbouring defect", "Capture at the (+2/+1) level of defects on a site of O in bixbyite Sc₂O₃", "Capture at the (+2/+1) level of a vacancy on an anion's site, in several hosts"], "method": "Every value is calculated by DFT, and not measured, in our plane-wave PAW DFT code. Each is under its method's name: the screened hybrid HSE06; DD-r²SCAN, which is r²SCAN with a share of 1/ε∞ = 0.235 of unscreened exact exchange; the middle-range hybrid HISS; or plain r²SCAN, whose gap is too narrow. The cell has 160 sites, on r²SCAN's lattice, with one mean-value k-point and smooth cutoffs centred on 510 eV (HSE06 and HISS) and 540 eV (DD-r²SCAN and r²SCAN). Each charge's start came from a search of many sites, shapes and spins in r²SCAN and HSE06, on an earlier build. HSE06 relaxed those starts. To find two states that a downhill path joins, one charge's structure is then given the other charge and relaxed. Each method relaxed both states at those spins, and followed each along the line through the minima, with closed shells kept unpolarised. Lower electronic states were searched for at both minima's structures, and not at the other points. The points take a looser SCF tolerance than the default, which moved a test's energy by under 0.2 meV. Where the carrier leaves its orbital on the defect, the difference of the two curves is extended as a straight line. Levels have Kumagai and Oba's correction (Phys. Rev. B 89, 195205), and count from that method's own band edges. The ions beyond the cell are added, as a second vibration that a point charge displaces, to the relaxation energies, Huang–Rhys factors, light, barriers and cross-sections. Cross-sections follow Alkauskas, Yan and Van de Walle (Phys. Rev. B 90, 075202), on each method's anharmonic curves. All take HSE06's electron–phonon coupling with the bands within 26 meV of the edge, uncorrected for the cell's charge, and a point charge's Sommerfeld factor at HSE06's harmonic mean mass. That analysis is by our own code. There is no spin–orbit coupling, dispersion term, vibrational entropy or narrowing of the gap by vibrations.", "lab_check": {"result": "This kind missed most of the marks that were set before it was compared with measurements. Only its levels passed. The figures are HSE06's, mostly for Si, Ge and GaN, and no gate oxide or silicon nitride was checked.", "levels": "Passed in HSE06 and DD-r²SCAN, and missed in the other two. 55 of 57 were found, and missed by 0.13 eV on average (10% of the gap), and by up to 0.67. DD-r²SCAN's missed by 0.13, HISS's by 0.18 and r²SCAN's by 0.28. Differences within a host missed by 0.14 eV, which is 90% of their mean size, though those over 0.2 eV had the right sign in 93% of pairs. The only three in oxides (Ga₂O₃ and ZnO) were all about 0.4 eV too shallow (34 to 71% of their depth). HSE06's gaps of GaN and AlN are 8% too narrow, and the other hybrids' 5 to 16% too wide. Oxides' gaps may be further off.", "relaxation_energies": "Missed. 20 were too large by 0.17 eV on average (53% of the measured mean), as an offset and not a factor, and the other hybrids' were larger still. In GaN about 0.07 eV of that comes from how the measured ones are defined. Changes within a host were good to 28%, and those over 0.1 eV had the right sign in 96% of pairs. Ten phonon energies were 37% too low, largely as they leave out the ions beyond the cell.", "light": "Missed. All 16 energies were too low, by 0.45 eV on average (17%; DD-r²SCAN's missed by 12% and HISS's by 11%) and by up to 1.3 in ZnO, though changes over 0.2 eV within a host all had the right sign. Ten widths in GaN were within 11% on average, but their order was unreliable.", "cross_sections": "Missed badly. 30 of 44 got a value. The 16 that release under three times their relaxation energy were off by a median factor of 10, and by up to 10⁵. The other 14 were off by a median factor of about 6,000, and by up to 10¹⁰ or more, nearly all too low, as were all 7 at attractive centres.", "barriers": "Missed. The cross-sections' own had a value for only 11, which missed by 0.02 eV on average, or as much as their size. Of the 16 classical barriers on the curves, 8 were under 0.1 eV, and the rest were 0.12 to 2.3 eV. So a high barrier or a small cross-section here doesn't show that the real capture is slow."}, "known_error": "A random sample, of 69 levels of 25 defects, was repeated in HSE06 in a cell about twice as large, at one k-point. In gaps over 2 eV the levels moved by 0.3% of the gap on average, the relaxation energies by 1.5% of their mean and the barriers by 5% of theirs. In narrower gaps those were 1.3%, 7% and 27%, the last mostly in a few cases. Cross-sections typically moved under twofold, but at worst by over 10⁵ (in Ge). By the later, fuller set of those repeats, about one in nine distances between the minima, and one in seven Huang–Rhys factors, moved by 10% or more. Searching 26 crossings in all coordinates changed their barriers by about 20% of their mean, and lowered 5 by over 0.1 eV. In a small cell, VASP's HSE06 repeated 172 sums of the two relaxation energies to 0.3% of their mean in the wider gaps, and to 0.5% in the narrower. In one more it ended in another electronic state, and was 55% higher. A barrier that rests on an extended curve is rough. Searching 61 defects again, with three times the random moves, found a lower state at 7 of their 183 stable charges (4%).", "definitions": "Q is the mass-weighted distance along the straight line from the higher charge's minimum (x = 0) to the lower's (x = 1). A charge's relaxation energy is its energy at the other's structure above its own minimum. Its phonon energy is from the cell's curvature along Q about that minimum, and its Huang–Rhys factor counts the phonons in its relaxation. A barrier on the curves is the least classical energy at which the two states meet, with the carrier at its band's edge. Tunnelling or a crossing off the line can make a real activation energy far lower, and a repulsive centre's field adds to it. Marcus's is (released − λ)²/4λ, for the mean relaxation energy λ, where the two are within twofold. A capture is inverted if it releases more than the final charge's relaxation energy. Light's energies are vertical ones, between the level and that band's edge. They're given where they lie in the gap and both charges keep the carrier on the defect, and don't show that it glows. A width is at half height, for a Gaussian. It takes one vibration along the line for all those in the cell, and so is narrower than they would give wherever soft and stiff ones both take part. A cross-section is for direct capture by many phonons alone, into one final structure, and is the coefficient over √(3kT/m), with the density-of-states mass. It leaves out capture through excited or hydrogen-like states, other vibrations, Auger capture and light, so a real one can be far larger. The carrier is taken to be in its band, though many oxides trap holes by themselves. A host's atom between the sites, with an empty site beside it, has sometimes just swung aside by about 1 Å, with its bonds whole. A small v is a vacancy.", "band_gap_eV": {"HSE06": 5.71, "DD-r²SCAN": 6.71, "HISS": 6.65, "r²SCAN": 4.44}, "level_above_valence_band_eV": {"HSE06": 3.44, "DD-r²SCAN": 3.9, "HISS": 4.01, "r²SCAN": 2.65}, "distance_between_the_minima_u½Å": {"HSE06": 2.03, "DD-r²SCAN": 2.02, "HISS": 2.04, "r²SCAN": 1.99}, "longest_move_of_an_atom_Å": {"HSE06": 0.15, "DD-r²SCAN": 0.15, "HISS": 0.15, "r²SCAN": 0.15}, "part_of_each_relaxation_energy_from_ions_beyond_the_cell_eV": 0.29, "states": [{"charge": 2, "net_spin_μB": 0, "structure_in_HSE06": "A 4-fold site of O is empty.", "relaxation_energy_eV": {"HSE06": 1.14, "DD-r²SCAN": 1.17, "HISS": 1.22, "r²SCAN": 1.06}, "phonon_energy_meV": {"HSE06": 41, "DD-r²SCAN": 42, "HISS": 43, "r²SCAN": 40}, "Huang_Rhys_factor": {"HSE06": 24.0, "DD-r²SCAN": 24.0, "HISS": 25.0, "r²SCAN": 22.0}}, {"charge": 1, "net_spin_μB": 1, "structure_in_HSE06": "A 4-fold site of O is empty.", "relaxation_energy_eV": {"HSE06": 1.14, "DD-r²SCAN": 1.17, "HISS": 1.22, "r²SCAN": 1.05}, "phonon_energy_meV": {"HSE06": 43, "DD-r²SCAN": 44, "HISS": 44, "r²SCAN": 42}, "Huang_Rhys_factor": {"HSE06": 23.0, "DD-r²SCAN": 24.0, "HISS": 24.0, "r²SCAN": 22.0}}], "electron_capture": {"reaction": "v_O(+2) + e⁻ → v_O(+1)", "centre": "attractive", "energy_released_eV": {"HSE06": 2.27, "DD-r²SCAN": 2.81, "HISS": 2.64, "r²SCAN": 1.78}, "barrier_rests_on_an_extended_curve_in": "HSE06", "Marcus's_barrier_eV": {"HSE06": 0.28, "DD-r²SCAN": 0.58, "HISS": 0.42, "r²SCAN": 0.13}, "emitted_light_eV": {"HSE06": 1.13, "DD-r²SCAN": 1.64, "HISS": 1.42, "r²SCAN": 0.73}, "its_width_at_0_K_eV": {"HSE06": 0.57, "DD-r²SCAN": 0.58, "HISS": 0.59, "r²SCAN": 0.54}, "absorbed_light_that_frees_the_carrier_eV": {"HSE06": 3.4, "DD-r²SCAN": 3.98, "HISS": 3.86, "r²SCAN": 2.84}, "doubts_on_the_cross_section": "With the coupling at v_O(+2) instead, HSE06 gives 2.4e-18 cm². An attractive centre often captures much faster through its hydrogen-like states.", "direct_multiphonon_cross_section_at_300_K_cm²": {"HSE06": 4.7e-17, "DD-r²SCAN": 9.1e-20, "HISS": 2.3e-18, "r²SCAN": 1.6e-15}, "its_range_among_the_hybrids_in_decades": 2.7, "in_HSE06": {"coupling_eV_per_u½Å": 0.014, "coupling_taken_at": "v_O(+1)", "Sommerfeld_factor_at_300_K": 21.0, "coefficient_at_300_K_cm³_per_s": 5.3e-10, "cross_section_cm²": {"150 K": 3.1e-17, "450 K": 1e-16}, "its_activation_energy_near_300_K_eV": 0.04}}, "hole_capture": {"reaction": "v_O(+1) + h⁺ → v_O(+2)", "centre": "repulsive", "energy_released_eV": {"HSE06": 3.44, "DD-r²SCAN": 3.9, "HISS": 4.01, "r²SCAN": 2.65}, "Marcus's_barrier_eV": {"HSE06": 1.17, "DD-r²SCAN": 1.59, "HISS": 1.61, "r²SCAN": 0.61}, "emitted_light_eV": {"HSE06": 2.3, "DD-r²SCAN": 2.73, "HISS": 2.8, "r²SCAN": 1.6}, "its_width_at_0_K_eV": {"HSE06": 0.57, "DD-r²SCAN": 0.59, "HISS": 0.6, "r²SCAN": 0.55}, "absorbed_light_that_frees_the_carrier_eV": {"HSE06": 4.58, "DD-r²SCAN": 5.07, "HISS": 5.23, "r²SCAN": 3.7}, "doubts_on_the_cross_section": "In HSE06 the capture releases over three times its relaxation energy, where one vibration gives far too little, and other routes usually take over.", "direct_multiphonon_cross_section_at_300_K_cm²": {"HSE06": "under 1e-24", "DD-r²SCAN": "under 1e-24", "HISS": "under 1e-24", "r²SCAN": 1.3e-23}, "in_HSE06": {"coupling_eV_per_u½Å": 0.0089, "coupling_taken_at": "v_O(+2)", "Sommerfeld_factor_at_300_K": 0.003}}, "agreement_between_methods": {"the_level_lies": {"in the gap's upper half": "HSE06, DD-r²SCAN, HISS and r²SCAN"}, "the_lower_barrier_on_the_curves_is": {"the electron's": "HSE06, DD-r²SCAN, HISS and r²SCAN"}, "the_electron's_capture_is": {"inverted": "HSE06, DD-r²SCAN, HISS and r²SCAN"}, "the_hole's_capture_is": {"inverted": "HSE06, DD-r²SCAN, HISS and r²SCAN"}, "range_of_λ_among_the_hybrids_as_percent_of_its_mean": 7}, "atoms_in_HSE06": {"orbital_that_takes_the_carrier": "By Löwdin's projections at x = 0.5 and one k-point, which can make like atoms differ, it has 22% on Sc1 (mostly d), 22% on Sc4 (mostly d), 19% on Sc3 (mostly d) and 14% on Sc2 (mostly d), and 1% on the half of the atoms that is furthest from the defect.", "bonds_and_near_distances_that_change_most_Å_from_+2_to_+1": ["Sc4–Sc1 4.216 → 3.979", "Sc3–Sc1 4.155 → 3.947", "Sc3–Sc4 3.639 → 3.449", "Sc1–Sc2 3.60 → 3.43", "Sc2–Sc4 3.61 → 3.44", "Sc8–O5 2.342 → 2.211", "Sc5–O1 2.263 → 2.181", "Sc7–O2 2.245 → 2.172", "Sc1–O6 1.986 → 2.058", "O1–Sc6 2.199 → 2.134", "Sc3–O7 1.946 → 2.011"], "shortest_distances_between_a_vacancy's_neighbours_Å": ["Sc–Sc 3.53 → 3.40 (3.24 in the perfect crystal)", "Sc–Sc 3.60 → 3.43 (3.26 in the perfect crystal)", "Sc–Sc 3.61 → 3.44 (3.26 in the perfect crystal)", "Sc–Sc 3.64 → 3.45 (3.24 in the perfect crystal)", "Sc–Sc 4.15 → 3.95 (3.73 in the perfect crystal)", "Sc–Sc 4.22 → 3.98 (3.75 in the perfect crystal)"], "columns": "atom | place at x = 0, in Å from the defect's middle | move to x = 1, in Å | moments at x = 0 and 1, in μB | Bader charges likewise", "nearest_atoms": ["Sc1 | -1.04 -1.18 -1.68 | 0.05 0.06 0.09 | 0.00 0.20 | 2.08 2.02", "Sc2 | 1.29 1.53 -1.24 | -0.06 -0.06 0.03 | 0.00 0.16 | 2.10 2.06", "Sc3 | -1.02 1.57 1.44 | 0.03 -0.08 -0.07 | 0.00 0.18 | 2.10 2.05", "Sc4 | 1.74 -0.81 1.47 | -0.11 0.05 -0.09 | 0.00 0.20 | 2.11 2.04", "O1 | 0.45 0.09 -2.44 | 0.00 0.01 -0.13 | 0.00 0.02 | -1.45 -1.46", "O2 | 2.52 0.39 -0.04 | 0.09 0.04 -0.03 | 0.00 0.02 | -1.45 -1.46", "O3 | 0.38 0.43 2.49 | -0.02 0.02 0.09 | 0.00 0.02 | -1.45 -1.46", "O4 | 0.43 2.59 0.33 | 0.01 0.04 0.01 | 0.00 0.02 | -1.45 -1.45", "O5 | -1.75 -2.00 0.00 | -0.08 -0.09 -0.01 | 0.00 0.03 | -1.45 -1.45", "Sc5 | -0.94 1.42 -3.62 | 0.01 -0.02 -0.01 | 0.00 0.01 | 2.16 2.16", "Sc6 | 1.53 -1.43 -3.61 | -0.01 0.01 -0.01 | 0.00 0.01 | 2.15 2.15", "O6 | -2.35 -2.26 -2.72 | 0.02 0.02 0.02 | 0.00 0.01 | -1.40 -1.41", "O7 | -1.92 2.84 2.61 | 0.03 -0.03 -0.02 | 0.00 0.01 | -1.39 -1.41", "Sc7 | 4.00 1.43 1.29 | -0.01 -0.02 0.00 | 0.00 0.00 | 2.15 2.15", "Sc8 | -3.05 -3.55 -1.17 | 0.01 0.02 0.01 | 0.00 0.00 | 2.14 2.14"], "Bader_electrons_on_no_atom_in_the_whole_cell": [0.0, 0.3]}, "curves_in_HSE06": {"columns": "x | Q in u½Å | the cell's energy in eV above its own minimum, of v_O(+2) | of v_O(+1). Brackets mark a point that the curve leaves out, as one charge's electrons are changing their state there or before it, and a dash one that wasn't obtained.", "points": ["-1.76 | -3.57 | 2.601 | –", "-1.29 | -2.62 | 1.400 | (3.431)", "-0.85 | -1.71 | 0.599 | (2.652)", "-0.41 | -0.82 | 0.139 | 1.629", "0.00 | 0.00 | 0.000 | 0.850", "0.25 | 0.51 | 0.053 | 0.486", "0.50 | 1.01 | 0.212 | 0.219", "0.75 | 1.52 | 0.477 | 0.055", "1.00 | 2.03 | 0.850 | 0.000", "1.40 | 2.83 | 1.667 | 0.146", "2.22 | 4.49 | 4.203 | 1.406", "2.64 | 5.35 | 5.960 | 2.606"]}, "host_crystal": {"primitive_cell_Å": ["4.9169 4.9169 4.9169", "4.9169 -4.9169 -4.9169", "-4.9169 4.9169 -4.9169"], "supercell_matrix": [[1, 2, 1], [-2, -1, -1], [-1, 0, 1]], "nearest_image_Å": 13.9, "means_over_directions_in_r²SCAN": {"optical_permittivity": 4.26, "static_permittivity": 15.6, "mean_longitudinal_optical_phonon_meV": 87}, "masses_of_one_band_and_valley_in_HSE06": {"electron": {"density_of_states": 1.1, "harmonic_mean": 1.1}, "hole": {"density_of_states": 6.8, "harmonic_mean": 1.6}}}, "run_times": ["HSE06 relaxation and search for lower electronic states in our DFT code, 3 runs (159 atoms): 24 to 26 s each on one H100.", "HSE06 in our DFT code: both charges' relaxations, the points of both curves, and the searches for lower electronic states (159 atoms): 180 s on one H100.", "HSE06 relaxation of the perfect supercell, and band edges in the primitive cell, in our DFT code (160 atoms): 14 s on one H100.", "HSE06 electron–phonon couplings with the band edges in our DFT code (159 atoms): 146 s on one H100.", "DD-r²SCAN in our DFT code: both charges' relaxations, the points of both curves, and the searches for lower electronic states (159 atoms): 234 s on one H100.", "DD-r²SCAN relaxation of the perfect supercell, and band edges in the primitive cell, in our DFT code (160 atoms): 17 s on one H100.", "HISS in our DFT code: both charges' relaxations, the points of both curves, and the searches for lower electronic states (159 atoms): 231 s on one H100.", "HISS relaxation of the perfect supercell, and band edges in the primitive cell, in our DFT code (160 atoms): 27 s on one H100.", "r²SCAN in our DFT code: both charges' relaxations, the points of both curves, and the searches for lower electronic states (159 atoms): 1,063 s on 32 vCPUs (Intel Xeon).", "r²SCAN relaxation of the perfect supercell, and band edges in the primitive cell, in our DFT code (160 atoms): 42 s on 32 vCPUs (AMD EPYC)."]}